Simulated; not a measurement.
{"formula": "Mg6IrZn12", "space_group": "R-3", "property": "Bader charges", "method": {"name": "r²SCAN, with Bader's analysis of the density", "program": "our DFT code", "known_error": "In our tests on over 100 crystals, our DFT code's and VASP's mean charges of an element differed by 0.01 e in the median, and by about 0.3 e at most, in perchlorates, where our DFT code's match a calculation with all the electrons."}, "notes": ["Sites are numbered by element in the order of the structure's list, and are given only where an element's atoms differ by 0.05 e or more.", "A Bader charge is not an oxidation state: in a salt it's usually smaller, and in an alloy it also counts how the atoms share the space.", "Our own script averages the atoms' charges, and gives any maximum of the density on a bond between two like atoms of a non-metal or metalloid to those atoms.", "Electrons between the atoms, as in an electride, count as an atom's unless the density has a maximum there.", "The values leave out spin–orbit coupling."], "values": {"mean_charges_e": {"Mg": 1.56, "Ir": -2.55, "Zn": -0.57}, "charges_of_unlike_sites_e": {"Zn1": -0.52, "Zn2": -0.61}, "mean_basin_volumes_Å3": {"Mg": 6.2, "Ir": 29.4, "Zn": 20.4}}, "structure": {"cell": {"a": 9.908, "c": 10.979}, "sites": [["Mg", "18f", 0.0279, 0.4293, 0.7138], ["Ir", "3a", 0, 0, 0], ["Zn", "18f", 0.0495, 0.1776, 0.8114], ["Zn", "18f", 0.0531, 0.8692, 0.4037]], "relaxed_in": "r²SCAN", "starting_structure": "a calculated one from the Alexandria database"}, "ground_state": {"method": "r²SCAN", "program": "our DFT code", "energy_above_hull_meV_per_atom": 91, "magnetic_order": "none"}, "run_times": {"this_property": ["Our DFT code, r²SCAN single point with Bader charges (19 atoms, 275 k-points): 32 s on 16 vCPUs (Intel Xeon)."]}}